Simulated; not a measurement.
{"material": "A free film of polar orthorhombic (Pca2₁) HfO2 with (111) faces, 5 layers of cations thick, in a 1×2 cell, at its crystal's own lattice, with 1 × (F⁻ added on the polarisation's positive face and O replaced by F on its negative one) in the cell", "series": ["A free film of polar orthorhombic (Pca2₁) HfO2 with (111) faces, 5 layers of cations thick, in a 1×2 cell, at its crystal's own lattice. What changes is what cancels the polarisation's bound charge.", "A free film of a compound in the phase polar orthorhombic (Pca2₁) with (111) faces, 5 layers of cations thick, in a 1×2 cell, at its crystal's own lattice, with 1 × (F⁻ added on the polarisation's positive face and O replaced by F on its negative one) in the cell. What changes is the compound.", "A free film of polar orthorhombic (Pca2₁) HfO2 with (111) faces, 5 layers of cations thick, in a 1×2 cell, at its crystal's own lattice, with n × (F⁻ added on the polarisation's positive face and O replaced by F on its negative one) in the cell. What changes is the number n."], "method": "Plane-wave PAW DFT in VASP 6.6.1, with static nuclei and a 600 eV cutoff, on a neutral periodic film of Hf40O79F2 with 14 Å of vacuum and a dipole correction. It was cut from the crystal's r²SCAN+rVV10 structure (indexed on a cell of 5.225, 5.015 and 5.038 Å at 90.0°, 90.0° and 90.0°), with a face of 7.108 × 14.484 Å at 60.8°. Energies are on a 1×1 k-mesh that is shifted off Γ. Levels are on a 2×1 one with Γ, which can miss a band's edge, and so are HSE06's energies, as differences from r²SCAN+rVV10's. One-shot HSE06 is HSE06's energy and levels on r²SCAN+rVV10's orbitals, without self-consistency. There is no vibrational energy, substrate or electrode. The learned potential PET-MAD, with an electrostatic term of ours, relaxed 768 arrangements of a face on 1 cut of the crystal, with the inside held, and then 48 whole films. With its steps, r²SCAN+rVV10 relaxed 4 structures, and this is the lowest that keeps the phase. The others ended +0.22, +0.28 and +0.38 eV from it. No larger cell was searched, and no other phase unless the film fell into it. Its cations were cut only as they can be in the face's smallest cell. Every atom was free, with no symmetry. The other functionals' values are single points on that structure and on its crystal's. By our own marks, a film keeps its phase if at most a twentieth of its middle layers' bonds break, as few are new, and as vectors they lie within 0.35 Å of the crystal's on average. A bond that moves by over 1.2 Å counts as broken.", "known_errors": ["We have no measured energy for this sort of ending.", "The crystals' ionisation energies in HSE06, one-shot or self-consistent, against 9 from photoemission on oxides and GaN: 7% off on average (our mark is 10%), and 3 are too large in size; the changes between them are 71% off (mark 50%), and 24 of 27 go the right way. This missed our marks.", "A search with twice the effort, from another seed, found a lower form, by over 0.02 J/m², in 3 of 34 films with an ending or moved ions that keep their phase. The largest gain was 0.09 J/m², or 8% of their mean surface energy.", "The records give the forms so found, but a film with no such start may have missed as much.", "In PBEsol, Quantum ESPRESSO's energies for each area differ from VASP's by 1.1% on average, in 82 of our bare films.", "On average over the 348 of our bare HfO2 films that had both, one-shot HSE06 differs from self-consistent HSE06 by 0.3% in the energy for each area, +0.05 eV (+0.6%) in the ionisation energy and +0.13 eV (+2.5%) in the gap.", "Another code, our DFT code, with its own PAW files, puts the polar, antipolar and tetragonal crystals' r²SCAN+rVV10 energies over the monoclinic's within 2.1 meV per cation of VASP's, and within 3.5%."], "doubts": ["Some of these results are doubtful; see the notes after them."], "thickness_at_the_crystal's_density_nm": 1.47, "r²SCAN+rVV10_phase": "Of the 106 bonds that its middle has as cut, it has broken 0, and it has made 0 new. As vectors they lie 0.05 Å from the crystal's. The coordination there is 6.8. So it keeps its phase.", "energies": {"about": "The film's energy over that of its crystal and the gases, for the area of its two faces, so it's their mean. The cell takes up 2 HF and gives off 1 H2O, as free molecules at 0 K.", "excess_energy_J_per_m2": {"r²SCAN+rVV10": 1.401, "r²SCAN": 1.15, "PBEsol": 1.095, "LDA": 1.315, "one-shot HSE06": 1.03, "spread_as_percent_of_the_main_value": 26}, "the_compound's_usual_phase": "monoclinic (P2₁/c)", "the_film's_energy_over_that_phase's_crystal_and_the_gases_meV_per_cation": {"r²SCAN+rVV10": 437.6, "r²SCAN": 384.0, "PBEsol": 366.9, "LDA": 417.3, "one-shot HSE06": 360.6}, "its_own_crystal's_part_of_that_meV_per_cation": {"r²SCAN+rVV10": 44.8, "r²SCAN": 61.7, "PBEsol": 60.0, "LDA": 48.6, "one-shot HSE06": 71.9}, "energy_of_the_change_from_the_bare_film_eV": {"for": "each pair of charges", "r²SCAN+rVV10": -4.06, "r²SCAN": -3.95, "PBEsol": -3.67, "LDA": -3.964, "one-shot HSE06": -3.666, "methods_agree_on_the_sign": "yes"}}, "r²SCAN+rVV10_stress": {"about": "The film's stress beyond its crystal's, as the mean of its two faces. It's positive where a face would shrink, and x is along the cell's first axis.", "excess_stress_N_per_m": {"xx": 3.62, "yy": 3.18, "xy": 0.04}}, "r²SCAN+rVV10_polarisation": {"the_crystal's_bound_charge_by_formal_charges": "1.82 e on each face of the cell (33 μC/cm²), positive on the bottom", "opposite_charge_of_the_moved_ions_e": 1, "cations'_mean_shift_against_the_anions_along_x_y_and_the_normal_A": {"in_the_crystal": [0.204, -0.114, -0.168], "in_the_film's_middle": [0.2, -0.11, -0.122]}, "about_that_shift": "The film's is the crystal's, plus the mean change in each middle cation's offset from the centre of the 8 anions that are its nearest in the unstrained crystal. ", "that_shift_in_the_middle_along_the_crystal's_as_percent_of_it": 89}, "levels_eV": {"the_top's_vacuum_over_the_bottom's": {"r²SCAN+rVV10": 0.71, "r²SCAN": 0.71, "PBEsol": 0.64, "LDA": 0.65}, "about_the_edges": "Against the vacuum beside each face. The film's own edges are its last filled and first empty levels, wherever in the film they lie. The crystal's edges are those of the bulk, placed by the mean potential at the middle layers' cations, so they leave out surface states and confinement.", "the_film's_own_edges": {"r²SCAN+rVV10": {"top": {"ionisation_energy": 7.12, "electron_affinity": 3.28}, "bottom": {"ionisation_energy": 6.42, "electron_affinity": 2.57}, "gap": 3.84}, "one-shot HSE06": {"top": {"ionisation_energy": 7.87, "electron_affinity": 2.79}, "bottom": {"ionisation_energy": 7.17, "electron_affinity": 2.08}, "gap": 5.08}}, "the_crystal's_edges": {"r²SCAN+rVV10": {"top": {"ionisation_energy": 7.93, "electron_affinity": 2.95}, "bottom": {"ionisation_energy": 7.22, "electron_affinity": 2.24}, "gap": 4.98}, "one-shot HSE06": {"top": {"ionisation_energy": 8.68, "electron_affinity": 2.45}, "bottom": {"ionisation_energy": 7.97, "electron_affinity": 1.74}, "gap": 6.23}}, "change_in_the_crystal's_ionisation_energy_from_the_bare_film_as_the_faces'_mean": {"r²SCAN+rVV10": 0.17, "one-shot HSE06": 0.17, "methods_agree_on_the_sign": "yes"}}, "r²SCAN+rVV10_structure": {"about": "Coordinations are Hoppe's effective ones, with their weighted bond lengths. An anion's charge is Bader's, with its hydrogens'. A face's anions are those down to 1.2 Å under its outer layer of cations.", "space_group_within_0.05_A": "P1", "its_cut_leaves_two_like_faces": false, "the_crystal": {"coordination": 6.8, "bond_A": 2.131, "bader_charge_e": 2.67, "anions": ["8 O on 3 cations at 2.10 Å, -1.32 e", "8 O on 4 cations at 2.17 Å, -1.34 e"]}, "layers_of_cations_from_the_top": {"coordination": [5.8, 6.8, 6.8, 6.8, 5.7], "bond_A": [2.107, 2.128, 2.129, 2.127, 2.106], "bader_charge_e": [2.64, 2.67, 2.67, 2.66, 2.64]}, "spacings_between_them_A": [2.933, 2.948, 2.944, 2.946], "their_changes_from_the_crystal's_percent": [-0.2, 0.3, 0.2, 0.2], "each_face's_anions_and_any_foreign_ones_inside": {"top": ["1 F on 2 cations at 2.16 Å, -0.78 e", "3 O on 2 cations at 1.99 Å, -1.26 e", "8 O on 3 cations at 2.13 Å, -1.33 e", "4 O on 4 cations at 2.18 Å, -1.33 e"], "bottom": ["1 F on 1 cation at 1.93 Å, -0.72 e", "3 O on 2 cations at 2.02 Å, -1.28 e", "7 O on 3 cations at 2.15 Å, -1.34 e", "4 O on 4 cations at 2.17 Å, -1.35 e"]}, "cell_A": [[7.108, 0.0, 0.0], [7.075, 12.638, 0.0], [0.0, 0.0, 28.7]], "fractional_positions": {"F": "0.2493 0.1308 0.7560; 0.5294 0.3590 0.2440", "O": "0.2516 0.6352 0.7541; 0.7336 0.9814 0.7453; 0.7415 0.4755 0.7451; 0.3065 0.9314 0.7394; 0.3064 0.4283 0.7385; 0.7906 0.6650 0.7374; 0.7914 0.1671 0.7373; 0.1430 0.3162 0.7203; 0.1355 0.8244 0.7175; 0.6655 0.8408 0.6942; 0.6662 0.3397 0.6928; 0.1257 0.0907 0.6816; 0.5064 0.1337 0.6809; 0.1195 0.5876 0.6802; 0.5122 0.6341 0.6802; 0.9279 0.4728 0.6531; 0.9265 0.9765 0.6528; 0.3967 0.8228 0.6430; 0.3957 0.3217 0.6425; 0.9871 0.7692 0.6387; 0.9848 0.2703 0.6386; 0.4689 0.9957 0.6349; 0.4669 0.4972 0.6345; 0.7992 0.1683 0.6151; 0.7998 0.6673 0.6140; 0.3281 0.6803 0.5907; 0.3257 0.1797 0.5906; 0.7887 0.9305 0.5807; 0.7896 0.4293 0.5802; 0.1744 0.9742 0.5775; 0.1745 0.4736 0.5772; 0.5831 0.8178 0.5503; 0.5827 0.3168 0.5498; 0.0507 0.1679 0.5399; 0.0532 0.6670 0.5398; 0.6452 0.1126 0.5361; 0.6460 0.6115 0.5359; 0.1288 0.8384 0.5323; 0.1289 0.3381 0.5317; 0.4593 0.5095 0.5131; 0.4591 0.0100 0.5123; 0.9880 0.0217 0.4886; 0.9882 0.5205 0.4885; 0.4471 0.7712 0.4776; 0.4465 0.2710 0.4764; 0.8316 0.8182 0.4752; 0.8293 0.3188 0.4739; 0.2460 0.6565 0.4472; 0.2378 0.1601 0.4471; 0.7100 0.0112 0.4386; 0.7098 0.5102 0.4380; 0.3090 0.4533 0.4336; 0.3073 0.9536 0.4335; 0.7892 0.6806 0.4299; 0.7885 0.1813 0.4288; 0.1200 0.8517 0.4117; 0.1188 0.3523 0.4089; 0.6509 0.8623 0.3863; 0.6474 0.3639 0.3838; 0.1060 0.6111 0.3741; 0.1041 0.1138 0.3740; 0.4935 0.1592 0.3714; 0.4900 0.6596 0.3714; 0.8880 0.5074 0.3470; 0.8992 0.0001 0.3467; 0.3748 0.8492 0.3357; 0.3681 0.3519 0.3341; 0.9723 0.7910 0.3341; 0.4470 0.0203 0.3297; 0.9677 0.2933 0.3284; 0.4451 0.5232 0.3261; 0.7770 0.1909 0.2986; 0.7600 0.7054 0.2942; 0.2967 0.7053 0.2784; 0.3106 0.1895 0.2772; 0.7690 0.9480 0.2743; 0.7670 0.4606 0.2725; 0.1124 0.5139 0.2719; 0.1465 0.9979 0.2708", "Hf": "0.9782 0.4960 0.7202; 0.9785 0.9957 0.7199; 0.4584 0.5155 0.7152; 0.9960 0.7267 0.7151; 0.9795 0.2355 0.7117; 0.4672 0.7726 0.7116; 0.4705 0.0059 0.7115; 0.4703 0.2724 0.7110; 0.6635 0.8354 0.6176; 0.6580 0.3384 0.6170; 0.6461 0.5806 0.6153; 0.6441 0.0824 0.6152; 0.1394 0.1064 0.6102; 0.1421 0.6060 0.6101; 0.1265 0.8517 0.6071; 0.1263 0.3522 0.6062; 0.3219 0.6769 0.5146; 0.3206 0.1775 0.5142; 0.3092 0.9217 0.5114; 0.3102 0.4209 0.5108; 0.7989 0.9502 0.5087; 0.7976 0.4494 0.5081; 0.7857 0.6945 0.5051; 0.7856 0.1949 0.5039; 0.9808 0.5193 0.4131; 0.9795 0.0199 0.4126; 0.9741 0.7619 0.4099; 0.9653 0.2657 0.4069; 0.4566 0.7911 0.4056; 0.4582 0.2928 0.4038; 0.4448 0.0381 0.4034; 0.4507 0.5339 0.4009; 0.6522 0.8622 0.3140; 0.6145 0.1053 0.3052; 0.6408 0.3626 0.3048; 0.6147 0.6083 0.3044; 0.1219 0.6316 0.3038; 0.1230 0.1271 0.3032; 0.1000 0.8855 0.2999; 0.0873 0.3944 0.2996"}}, "notes_on_the_results": {"doubts": ["By formal charges, the crystal's polarisation and any moved ions leave over 11 μC/cm² on each face. So its energy and stress include those of the field and the changed polarisation throughout it, and aren't its faces' own."]}, "run_times": ["a crystal's r²SCAN+rVV10 relaxation in VASP, with steps from PET-MAD (12 atoms): 430 s on 8 vCPUs (AMD EPYC).", "a search of the faces with the learned potential PET-MAD, 5 runs (60 to 121 atoms): 342 to 968 s each on 16 vCPUs (AMD EPYC, Intel Xeon).", "a film's r²SCAN+rVV10 relaxation in VASP, with steps from PET-MAD, 4 runs (121 atoms): 939 to 1,534 s each on 32 vCPUs (AMD EPYC, Intel Xeon).", "relaxations with the learned potential PET-MAD, 2 runs (60 to 121 atoms): 54 to 81 s each on 8 vCPUs (AMD EPYC, Intel Xeon).", "a film's single points in VASP, in r²SCAN+rVV10, r²SCAN, PBEsol and the LDA, with Bader's charges by critic2 (121 atoms): 3,471 s on 32 vCPUs (AMD EPYC).", "a film's one-shot HSE06 single point in VASP, after one in r²SCAN+rVV10 (121 atoms): 2,738 s on 32 vCPUs (AMD EPYC).", "a crystal's single points in VASP, in r²SCAN+rVV10, r²SCAN, PBEsol and the LDA, with Bader's charges by critic2, 3 runs (12 to 24 atoms): 207 to 483 s each on 8 vCPUs (AMD EPYC).", "a crystal's one-shot HSE06 single point in VASP, after one in r²SCAN+rVV10 (24 atoms): 348 s on 16 vCPUs (AMD EPYC).", "a crystal's one-shot HSE06 single point in VASP, after one in r²SCAN+rVV10, 3 runs (12 atoms): 124 to 188 s each on 8 vCPUs (AMD EPYC).", "a crystal's r²SCAN+rVV10 relaxation in VASP, with steps from PET-MAD (12 atoms): 473 s on 16 vCPUs (AMD EPYC).", "a crystal's single points in VASP, in r²SCAN+rVV10, r²SCAN, PBEsol and the LDA, with Bader's charges by critic2 (12 atoms): 176 s on 16 vCPUs (AMD EPYC).", "a film's r²SCAN+rVV10 relaxation in VASP, with steps from PET-MAD, 3 runs (60 atoms): 754 to 815 s each on 16 vCPUs (AMD EPYC).", "a film's single points in VASP, in r²SCAN+rVV10, r²SCAN, PBEsol and the LDA, with Bader's charges by critic2 (60 atoms): 958 s on 16 vCPUs (Intel Xeon).", "a film's one-shot HSE06 single point in VASP, after one in r²SCAN+rVV10 (60 atoms): 1,053 s on 16 vCPUs (AMD EPYC).", "a molecule's r²SCAN+rVV10 relaxation in VASP, and its single points in the other functionals, 2 runs (2 to 3 atoms): 457 to 496 s each on 16 vCPUs (AMD EPYC)."]}